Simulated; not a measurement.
{"formula": "LuGaO3", "space_group": "Pnma", "property": "band gap under pressure", "method": {"name": "r²SCAN, from cells of slightly less and more volume with the shape and atoms relaxed, at 0 K", "program": "dft", "known_error": "In our tests of r²SCAN on nine mostly stiff crystals without moments, the gap's dE/d ln V was on average 1.0 eV from the measured one and its dE/dP 7 meV per GPa, though a soft crystal's error per GPa can be many times that."}, "notes": ["The remaining notes are on the crystal's structure and ground state.", "Another structure of this formula, one from the Materials Project in space group P6_3cm, lies 22 meV per atom below the crystal.", "The gap in r²SCAN is typically 20 to 30% too narrow, by our tests."], "values": {"gap_slope_with_pressure_meV_per_GPa": 54.3, "gap_slope_with_log_volume_eV": -11.2, "least_direct_gap_slope_with_log_volume_eV": -11.2, "hydrostatic_bulk_modulus_GPa": 207}, "structure": {"cell": {"a": 5.498, "b": 7.494, "c": 5.176}, "sites": [["Lu", "4c", 0.0712, 0.25, 0.4793], ["Ga", "4a", 0, 0, 0], ["O", "4c", 0.4581, 0.25, 0.6173], ["O", "8d", 0.1938, 0.5594, 0.6911]], "relaxed_in": "r²SCAN", "starting_structure": "a calculated one from the Open Quantum Materials Database"}, "ground_state": {"method": "r²SCAN", "program": "dft", "energy_above_hull_meV_per_atom": 35, "band_gap_eV": 4.71, "magnetic_order": "none"}, "notes_on_the_results": {"notes": ["With 2% less and more volume (steps of 0.02 in ln V), and the shape and atoms relaxed, the pressure changes by +4.33 and −3.95 GPa, which is a bulk modulus of 207 GPa. Each 1% of volume changes a by 0.26%, b by 0.41% and c by 0.33%.", "The r²SCAN gap changes by +227 meV when squeezed and by −223 meV when stretched, so dE/d ln V is −11.25 eV and dE/dP is 54.3 meV per GPa.", "The gap stays direct, so the least direct gap has nearly the same slope."]}, "run_times": {"this_property": ["r²SCAN relaxation in a fixed cell, 8 runs (20 atoms, 200 k-points): from 11 s (1 step) to 21 s (4 steps) on 16 vCPUs (AMD EPYC), summing to 2.2 min.", "r²SCAN single point with band energies, 2 runs (20 atoms, 54 k-points, bands at 42 k-points): 20 s each on 4 vCPUs (AMD EPYC).", "r²SCAN single point with band energies (20 atoms, 54 k-points, bands at 54 k-points): 8 s on 16 vCPUs (AMD EPYC).", "Together these used 40 vCPU-minutes."]}}